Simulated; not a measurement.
{"formula": "Hf2NbZn", "space_group": "P4/mmm", "property": "orbital make-up of the electronic states", "method": {"name": "r²SCAN, with Löwdin's projections of the states", "program": "our DFT code", "known_error": "In our tests on 61 crystals, our DFT code and VASP agreed within 0.05 eV on a centre and 1 point on a share nine times in ten, but another choice of orbitals often changes a share by 10 to 60% of itself, and typically moves a centre by 0.1 eV, or by 0.3 for an early metal's d and 0.7 for a metal's p."}, "notes": ["Our DFT code projects the states on free atoms' orbitals, made orthogonal by Löwdin's method, and our own script averages over energy, so counts and shares are approximate.", "A shell's centre is the mean energy of the middle 80% of its filled states, over all its element's atoms, and its marks are the means around their 10% and 90% points. Its count includes its share of the bonds, so a formally empty shell has one too.", "In our tests against measurement (in arXiv:1505.05245 and arXiv:2007.11150), r²SCAN put the d states of Zn and Cd 1.6 to 3.2 eV too high.", "Energies are from the Fermi level, and states are counted down to −17 eV. A shell may have gaps between its marks, so its centre is a mean and needn't be a level. Weight in a distant band can pull a mark far out, and the centre too.", "Densities of states are of both spins, and are converged to about 5%, except beside narrow peaks and in dips. Those at the Fermi level are averaged over about 0.1 eV, so beside a steep edge they take in its tail.", "The rest of the states lies in shells that aren't named, such as most elements' outer s, or in no orbital, as between the atoms. Most metals' empty p shells aren't projected on, so their neighbours' counts and shares take in part of that weight.", "These states are calculated without spin–orbit coupling, which would split Hf 5d."], "values": {"filled_shells": {"Hf 5d": {"electrons_per_atom": 3.2, "centre_eV": -1.75, "lower_mark_eV": -4.3, "upper_mark_eV": -0.4}, "Nb 4d": {"electrons_per_atom": 4.5, "centre_eV": -1.63, "lower_mark_eV": -3.7, "upper_mark_eV": -0.4}, "Zn 3d": {"electrons_per_atom": 9.9, "centre_eV": -7.03, "lower_mark_eV": -7.1, "upper_mark_eV": -6.9}}, "states_at_the_fermi_level_per_eV_per_atom": 0.63, "mean_states_per_eV_per_atom_in_ranges_from_the_fermi_level": {"−1.5 to 0 eV": 1.01, "−0.3 to 0 eV": 0.73, "0 to 0.3 eV": 0.88, "0 to 1.5 eV": 0.8}, "shares_at_the_fermi_level_percent": {"Hf 5d": 52, "Nb 4d": 35, "Zn 3d": 1, "the rest": 12}, "states_at_the_fermi_level_per_eV_per_atom_of_its_element": {"Hf 5d": 0.66, "Nb 4d": 0.88, "Zn 3d": 0.016}}, "structure": {"cell": {"a": 4.307, "c": 4.054}, "sites": [["Hf", "2e", 0, 0.5, 0.5], ["Nb", "1a", 0, 0, 0], ["Zn", "1c", 0.5, 0.5, 0]], "relaxed_in": "r²SCAN", "starting_structure": "a calculated one from the Alexandria database"}, "ground_state": {"method": "r²SCAN", "program": "our DFT code", "energy_above_hull_meV_per_atom": 93, "magnetic_order": "none"}, "notes_on_the_results": {"notes": ["Within 1.5 eV of the Fermi level the density of states, per eV and atom and averaged over about 0.1 eV, is highest (1.27) at −0.60 eV. It stays above half of that from −2.18 to −0.08 eV, which reaches beyond those 1.5 eV. Within 1.5 eV of the Fermi level it is lowest (0.50) at the upper end of that range."]}, "run_times": {"this_property": ["Our DFT code, r²SCAN single point with density of states (4 atoms, 576 k-points, 3,600-point k-mesh for the density of states): 36 s on 4 vCPUs (Intel Xeon)."]}}